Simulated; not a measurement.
{"formula": "Zr2CP", "space_group": "P6_3/mmc", "property": "optical response and colour of a metal", "method": {"name": "r²SCAN", "program": "dft", "known_error": "In our tests on 21 metals, its reflectance near 633 nm missed the measured one by 4 percentage points in the median, but by 19 to 28 in copper, TiN and AuAl₂, and in an earlier test by 38 in VN."}, "notes": ["The spectrum is that of independent particles, without local fields or spin–orbit coupling. The free electrons' damping isn't calculated, but taken as 0.1 eV. The transitions between bands are smeared by 0.1 eV, and their lifetimes, which would smooth peaks and dips, are left out.", "A reflectance is a flat surface's at normal incidence, and the colour is that of its mirror reflection in daylight. They and ε are means over polarisations. The film is free-standing and has that mean ε, and the sunlight is AM1.5G. The sphere is far smaller than the wavelength, and a value for a range is a mean over photon energy. The dip is the lowest clear local minimum from 390 to 750 nm, and its place is only rough.", "The lowest plasmon is taken as the first energy at which ε₁ rises through zero with an ε₂ under 2, or under 5 if that zero is sharp. The strongest peak of energy loss can lie far higher. Over 8 eV ε₁ often grazes zero, so the plasmon can be many eV wide, and another zero could have counted. Its energy hasn't been tested against measurement."], "structure": {"cell": {"a": 3.467, "c": 12.172}, "sites": [["Zr", "4f", "1/3", "2/3", 0.6049], ["C", "2a", 0, 0, 0], ["P", "2c", "1/3", "2/3", 0.25]], "relaxed_in": "r²SCAN", "starting_structure": "a calculated one from the Alexandria database"}, "values": {"unscreened_plasma_energy_of_free_electrons_eV": 4.24, "least_unscreened_plasma_energy_over_polarisations_eV": 2.06, "polarisation_of_plasmon_and_onset": "across c", "lowest_plasmon_eV": 19.02, "interband_onset_eV": null, "reflectance_percent": {"450 nm": 45, "550 nm": 40, "633 nm": 41, "650 nm": 42}, "permittivity_at_633_nm": {"ε1": 9.1, "ε2": 14}, "dip_in_reflectance": {"wavelength_nm": 560, "reflectance_percent": 40}, "interband_ε2": {"0.5 eV": 11, "0.75 eV": 5.6, "1 eV": 6.9, "1.25 eV": 10, "1.5 eV": 13, "2 eV": 14, "3 eV": 14, "5 eV": 9.7}, "colour_CIELAB": {"L*": 70, "a*": 2, "b*": -4, "C*": 5}, "sunlight_absorbed_by_an_opaque_piece_percent": 52, "daylight_through_a_10_nm_film_percent": 29, "width_of_hyperbolic_range_eV": 0.51, "absorption_of_a_small_sphere_in_water_um2_per_um3": {"400 to 700 nm": 12, "700 to 1350 nm": 7.8}, "mean_interband_ε2_from_800_to_2500_nm": 8.8}, "ground_state": {"method": "r²SCAN", "program": "dft", "energy_above_hull_meV_per_atom": 38, "magnetic_order": "none"}, "notes_on_the_results": {"notes": ["The free electrons' plasma energy is 4.24 eV (5.0 across c and 2.1 along c). The plasmon is given for light polarised across c, where the crystal conducts best. That polarisation's ε₁ first rises through zero at 1.24 eV, but with an ε₂ of 9.7 that is too damped to count as a plasmon. The lowest zero that is sharp, or has little loss, is the plasmon at 19.02 eV.", "Up to 8 eV, the mean ε₂ of the transitions between bands has local peaks of 18 at 2.7 eV and 14 at 3.6 eV. For light polarised across c, the ε₂ of the transitions between bands is already over 1 at 0.3 eV, the lowest energy that is looked at, so no onset is given. A clear window, in which it stays under 1 just above the plasmon, is looked for only where the plasmon lies under 5 eV.", "At 633 nm, by axis, ε is 3.6 + 9.7i across c and 20 + 22i along c. Depending on the polarisation, it reflects 36% across c and 51% along c, a contrast of 15 points.", "Between 0.5 and 5 eV, a small sphere of it in water absorbs with its most prominent peak at 1.16 eV, where its cross-section for each volume is 9.3 μm² per μm³ and ε is −2.6 + 9.3i for the polarisation that absorbs most. By 5 eV that cross-section has risen further, to 46. The sphere's plasmon needs ε₁ near −3.5 and a small ε₂.", "From 0.49 eV to 1.00 eV the crystal is hyperbolic: ε₁ is negative for one polarisation and positive for another, and in both larger in size than ε₂. The loss matters least at 0.61 eV, where ε is −53 + 21i across c and 13 + 4.8i along c. Its lower end is set by the positive ε₁, and just beyond it ε is 7.5 + 7.9i along c. Its upper end is set by the negative ε₁, and just beyond it ε is −9.2 + 9.6i across c."]}, "run_times": {"this_property": ["r²SCAN single point with independent-particle optics (8 atoms, 588 k-points, 93 bands, k·p interpolation between the k-points): 50 s on 4 vCPUs (AMD EPYC)."]}}